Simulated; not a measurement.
{"formula": "La2NBr2F", "space_group": "Ibam", "property": "point defect", "of": {"defect": "interstitial Br"}, "method": {"name": "HSE06 supercell at one k-point, with the atoms held where r²SCAN left them after a search in PBEsol, and corrected for its size", "program": "VASP 6.6.1, with our DFT code for the band gap and the permittivities, and pydefect 0.10.1 for the correction"}, "notes": ["Charges from +1 to −1 were calculated, in a supercell of 60 atoms whose images lie 12.0 Å apart. There, at one mean-value k-point, away from Γ, VASP relaxed 14 defect structures with PBEsol, and then, with r²SCAN, the best at each charge that the defect held. A relaxation stops, often at its first step in the second functional, once it is predicted to gain under 4 meV more in the first or 8 meV in the second, and that gain is counted. One that runs out of steps may have up to 50 meV left. The size correction (after Kumagai and Oba) uses a static permittivity of 12.2 to 18.1 by axis.", "Only its likeliest places were calculated, so a lower one may have been missed. Only the nearest neighbours are listed, so longer bonds may be left out.", "The remaining notes are on the crystal's structure and ground state.", "The gap of a halide in r²SCAN is typically 25 to 35% too narrow, by our tests."], "caution": "Some of these results are doubtful; see the notes after them.", "structure": {"cell": {"a": 6.016, "b": 14.862, "c": 5.983}, "sites": [["La", "8j", 0.2154, 0.0838, 0], ["N", "4a", 0, 0, 0.25], ["Br", "8j", 0.2323, 0.3193, 0], ["F", "4b", 0.5, 0, 0.25]], "relaxed_in": "r²SCAN", "starting_structure": "a calculated one, made by putting other elements into a structure from the Materials Project or the Crystallography Open Database and relaxing it with the learned potential PET-OMat"}, "values": {"host_band_gap_eV": 3.76, "stable_charges": [1, -1], "transition_levels": [{"charges": "+1/-1", "above_valence_band_eV": 1.22, "below_conduction_band_eV": 2.54}]}, "ground_state": {"method": "r²SCAN", "program": "our DFT code", "energy_above_hull_meV_per_atom": 0, "magnetic_order": "none"}, "notes_on_the_results": {"notes": ["VASP then ran HSE06 on four of the defect's structures and on the perfect cell, with the atoms held. Those are the states that were stable in r²SCAN or might become so, and the hybrid hasn't tested any other charge. The valence-band top is the perfect cell's highest level, moved by r²SCAN's step from its k-point to the true top, and the gap of 3.8 eV is HSE06's by our DFT code.", "As the Fermi level rises through the gap, the defect's charge goes from +1 to −1. (+1/−1) lies 1.22 eV above the valence-band top and 2.54 eV below the conduction-band bottom. It takes more than one electron at once (negative U), and there the charge 0 lies 0.46 eV higher.", "Counting from the valence-band top, the study from r²SCAN's energies, in the same gap, has (+1/−1) at 1.23 eV.", "At a charge of −1, it has 4 Br at 2.99 to 3.06 Å, 4 La at 3.11 to 3.20 Å, 1 F at 3.37 Å and 1 N at 3.53 Å, and 4 Br atoms have moved 0.6 to 0.8 Å away from it. At a charge of +1, it has 3 Br at 2.63 to 3.18 Å and 1 La at 3.02 Å, and one Br atom has moved 1.3 Å away from it.", "Much of the conduction-band bottom lies on La, whose 4f levels r²SCAN misplaces, so the defect's levels are less sure than usual.", "HSE06 often makes so wide a gap too narrow, by a few tenths of an eV or, in the widest, by over 2 eV, so levels may lie further from one edge or both than is given, and one just inside the true gap may be missed."], "on_the_method": {"known_error": "This sort of defect wasn't checked systematically, but donors' levels deeper than 0.1 eV were 0.3 eV from measured ones on average, and anion vacancies' 0.5 eV."}}, "run_times": {"this_property": ["Our DFT code, r²SCAN single point (12 atoms, 32 k-points): 9 s on 4 vCPUs (Intel Xeon).", "Our DFT code, HSE06 single point with band energies (12 atoms, 32 k-points, bands at 1 k-point): 82 s on 16 vCPUs (Intel Xeon).", "Our DFT code, r²SCAN single point with band energies (12 atoms, 64 k-points, bands at 4 k-points): 17 s on 4 vCPUs (Intel Xeon).", "Our DFT code, r²SCAN DFPT Γ-point phonons, permittivity and Born charges with their ground state (12 atoms, 32 k-points, further k-points of its own for the field's response): 37 s on 16 vCPUs (Intel Xeon).", "pydefect, finite-size charge corrections, 27 runs: 2 to 4 s each on 4 vCPUs, summing to 68 s.", "Its runs, timed or not, include those on the perfect crystal, and the semilocal search for the defect's structures."]}}